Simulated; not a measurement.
{"formula": "K3Cu2MnCl9", "space_group": "P-3m1", "property": "band gap", "method": {"name": "HSE06, without phonons or spin–orbit coupling", "program": "The DFT code, with its own PAW data", "known_error": "In our tests on 44 magnetic insulators of 3d metals, HSE06 missed the measured gap, mostly an edge of absorption, by 0.7 eV on average, and was usually too wide."}, "notes": ["HSE06 can hold up moments and open a false gap in a compound that is really a metal, as many with one d electron or a mixed valence are.", "The remaining notes are on the crystal's structure and ground state.", "r²SCAN binds monovalent Cu in halides too weakly against divalent Cu and the metal, by 0.3 to 0.5 eV for each Cu atom in our tests against measurement. So it makes the real CuCl, CuBr and CuI unstable, and halides with less Cu too stable.", "r²SCAN+U can choose the wrong magnetic order, or give one to a crystal that really has none."], "caution": "The crystal's structure or ground state is in some doubt; see the notes after the results.", "values": {"band_gap_eV": 0.55, "gap_type": null, "least_direct_gap_eV": null, "sizes_of_the_largest_moments_within_atomic_spheres_μB": {"Mn": 4.46, "Cu": 0.64}}, "structure": {"cell": {"a": 6.89, "c": 8.438}, "sites": [["K", "1a", 0, 0, 0], ["K", "2d", "1/3", "2/3", 0.3276], ["Cu", "2d", "1/3", "2/3", 0.8397], ["Mn", "1b", 0, 0, 0.5], ["Cl", "3e", 0.5, 0, 0], ["Cl", "6i", 0.1684, 0.8316, 0.6687]], "relaxed_in": "r²SCAN+U (U = 1.7 eV on Mn)", "starting_structure": "a calculated one from the Alexandria database"}, "ground_state": {"method": "r²SCAN+U", "program": "dft", "energy_above_hull_meV_per_atom": 27, "band_gap_eV": 0.0, "magnetic_order": "ferrimagnetic"}, "notes_on_the_results": {"notes": ["By itself the majority spin has a gap of 0.55 eV, and the minority spin one of 4.98.", "The band edges were sought over the whole zone, but the least direct gap wasn't.", "HSE06's state is the lowest that the DFT code found in a search among other orbitals, spin states and valences, in the ground state's cell and magnetic order.", "It lies 17 meV per atom below the state that HSE06 reaches without a search, which has no gap.", "Its electrons have less symmetry than the structure, which wasn't relaxed in that state.", "A distortion would probably widen the gap.", "The search can miss a lower state, and doesn't try orders of the charges or orbitals that need a larger cell.", "The gap is from a k-mesh of 64 points, and changes by under 1% on one of 216.", "The structure was relaxed as a metal's, since r²SCAN+U leaves it no gap.", "The remaining notes are on the crystal's structure and ground state.", "The ground state's Fermi level lies about 1.0 eV below a gap of about 2.1 eV, with 2 holes between them for every 15 atoms.", "The crystal comes out as a metal with its U, which suits insulators: a U favours moments, and an order of charges or orbitals that would open a gap can be missed."]}, "run_times": {"this_property": ["HSE06 single point (15 atoms, 4×4×4 k-mesh, spin-polarised): 41 s on 16 vCPUs (Intel Xeon).", "HSE06 search for a lower state of the electrons (15 atoms, 4×4×4 k-mesh, spin-polarised): 7.1 min on 16 vCPUs (Intel Xeon).", "HSE06 single point with a search for the band edges (15 atoms, 4×4×4 k-mesh, spin-polarised): 78 s on 16 vCPUs (Intel Xeon).", "HSE06 single point with a search for the band edges, on a denser k-mesh (15 atoms, 6×6×6 k-mesh, spin-polarised): 4.9 min on 16 vCPUs (Intel Xeon).", "Together these used 3.7 vCPU-hours."]}}